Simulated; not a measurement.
{"property": "hyperfine couplings of a paramagnetic defect, as ESR and ENDOR would see them", "host": "monoclinic ZrO₂", "formula": "ZrO2", "defect": "Sc on a site of Zr next to Sc on a site of Zr", "symbol": "Sc_Zr–Sc_Zr", "charge": -1, "spin_S": "1/2", "method": "Every coupling is calculated by DFT, and not measured, in the plane-wave PAW program VASP 6.6.1 (a patched build), with the tensors as in Szász, Hornos, Marsman and Gali (Phys. Rev. B 88, 075202). Each is under its method's name: the screened hybrid HSE06; DD-PBE0, an unscreened hybrid with a share of 1/ε∞ = 0.206 of exact exchange (with ε∞ from r²SCAN in our DFT code); the meta-GGA r²SCAN; or the GGA PBEsol. With less exact exchange a trapped carrier tends to spread further. The cell has 144 sites, on r²SCAN's lattice from our DFT code, with the Γ point alone, a cutoff of 400 eV and the PAW files O, Sc_sv and Zr_sv_GW. The starting structure and the spin came from an earlier search over sites, shapes and spins, in r²SCAN and HSE06 in our DFT code. HSE06 relaxed it at that spin, aiming at forces under 0.05 eV/Å. Each method was then made self-consistent at that one structure and spin, from HSE06's orbitals. The contact term includes VASP's perturbative term for the core's polarisation at O and Sc, which VASP finds with a GGA's potential in every method. It leaves out the frozen core's polarisation at Zr. The calculation is scalar-relativistic, with no spin–orbit coupling, and so has no g shift and no orbital term. It has no vibrations either. Nuclear spins, moments and abundances are from EasySpin's table, after Stone (IAEA INDC(NDS)-0658 and 0650).", "lab_check": "For nuclei other than transition-metal guests' own, the method passed its check against 73 measured couplings of 45 centres: HSE06's median error in a coupling's size was 7%, with 65 within 30%. DD-PBE0's was 7%, r²SCAN's 10% and PBEsol's 19%. HSE06's median error in 16 measured quadrupole couplings' sizes was 8%, and 58 of 71 centres had the point group of their source's model. Signs weren't checked, and many of the measured values were read from abstracts or from others' tables. Another 8 measured centres have no finished calculation.", "known_error": "In tests in HSE06 on a few centres, the largest coupling of the atom with the most spin changed by up to 7% in a cell twice as large (5 centres, in SiC, AlN, Si₃N₄ and HfO₂), by up to 3% with a higher cutoff and finer grids (9 centres), and by under 1% when relaxed further (10). In the first two of those tests, weaker couplings changed by up to 11% and 6%. All of those were at the Γ point. For five more centres in smaller cells of InGaZnO₄, In₂O₃ and ZnO, three of them at a mean-value point, the higher cutoff and finer grids changed none by over 4%. In narrower gaps the spin reaches further, and the errors are larger: for Se⁺ in Si, in PBEsol, 512 sites on a mesh changed the nearest Si's coupling by about 20%, and a weaker one by over a factor of two. Each PAW file was tested on a few small radicals or free ions, against all-electron X2C in PySCF in the same functional, with the coupling's operator by our own code. Each isotope below has VASP's error in a for the worst test with s-like spin, and for the worst with pure p or d spin, whose a comes from polarisation alone, where there was such a test. Those errors are percentages of the all-electron HSE06 value, and a positive one lies on the side away from zero. With p or d spin, much of r²SCAN's and PBEsol's difference from HSE06 in a is this error in the core's treatment, so b and the atoms' spins compare the functionals more fairly. The field gradients weren't tested in that way. Quadrupole couplings of B, Zn, Ga, Ge and In may be somewhat off. Searching 61 defects again, with three times the random moves, found a lower state at 7 of their 183 stable charges (4%).", "definitions": "Couplings are for H = S·A·I, with the state's whole spin S, and include the sign of the isotope's magnetic moment. The isotropic part a is the contact term. The axial part b is half of the dipolar principal value of largest size, so an axial tensor has a + 2b along its axis and a − b across it. At g = 2, 28.0 MHz splits a line by 1 mT. Vzz is the electric field gradient's principal value of largest size, and η is |Vxx − Vyy|/|Vzz|. In the methods other than HSE06, b and Vzz are from the principal values whose axes lie nearest to HSE06's. An atom's spin is the net spin, in electrons, of all the space that is nearer to it than to any other atom, so a vacancy's is shared among its neighbours. The parts by angular momentum are those within its PAW sphere, which misses much of a diffuse orbital and can take in some of a neighbour's. Places are in Å from the defect's middle. They and the axes are in the Cartesian frame of the primitive cell below. A small v is a vacancy.", "notes": ["In the search this charge was never the lowest, at any Fermi level in the gap, so it would be seen only out of equilibrium, as after light or irradiation.", "A small a of Zr is rough, and wasn't used in finding the point group. The couplings were calculated with VASP's fine grid doubled. "], "structure_in_HSE06": {"in_words": "One Sc lies on a 7-fold site of Zr, with 7 O at 2.06 to 2.27 Å. One Sc lies on a 7-fold site of Zr, with 7 O at 2.06 to 2.35 Å. Those two atoms are 4.17 Å apart.", "atoms_as_element_x_y_z_spin": ["Sc 1.54 -1.39 -0.25 -0.01", "Sc -1.54 1.39 0.25 -0.01", "O 0.26 2.38 0.47 0.02", "O 0.22 -2.79 0.51 0.03", "O 3.05 -2.48 -1.25 0.00", "O -2.18 2.80 -1.23 0.00", "O -0.22 -0.18 -0.54 0.88", "O -0.71 0.59 2.07 0.02", "O -2.61 2.87 1.42 0.00", "O -3.08 0.16 1.19 0.00", "O 0.66 -2.02 -2.15 0.00", "O 2.15 0.15 1.18 0.00", "O 2.61 -2.42 1.42 0.00", "O 2.56 0.24 -1.47 0.01", "O -2.59 0.20 -1.48 0.00"]}, "spin_on_all_atoms_by_element": {"HSE06": {"O": 1.03, "Sc": -0.02, "Zr": -0.02}, "DD-PBE0": {"O": 1.03, "Sc": -0.02, "Zr": -0.02}, "r²SCAN": {"O": 1.04, "Sc": -0.02, "Zr": -0.02}, "PBEsol": {"O": 1.05, "Sc": -0.02, "Zr": -0.03}}, "isotopes": {"⁴⁵Sc": {"I": "7/2", "γ/2π_MHz/T": 10.359, "Q_barn": -0.22, "natural_abundance_percent": 100.0, "tests_on_radicals": {"with pure d spin": {"all_electron_a_in_HSE06_MHz": -230, "VASP's_error_percent": {"HSE06": 3, "r²SCAN": -24, "PBEsol": 4}}, "with s-like spin": {"all_electron_a_in_HSE06_MHz": 1569, "VASP's_error_percent": {"HSE06": -4, "r²SCAN": 1, "PBEsol": -4}}, "VASP's_error_in_b_in_HSE06_percent": 13}}, "¹⁷O": {"I": "5/2", "γ/2π_MHz/T": -5.774, "Q_barn": -0.0256, "natural_abundance_percent": 0.038, "tests_on_radicals": {"with s-like spin": {"all_electron_a_in_HSE06_MHz": -275, "VASP's_error_percent": {"HSE06": 3, "r²SCAN": 15, "PBEsol": 6}}, "with pure p spin": {"all_electron_a_in_HSE06_MHz": -58.8, "VASP's_error_percent": {"HSE06": 5, "r²SCAN": 69, "PBEsol": 19}}, "VASP's_error_in_b_in_HSE06_percent": 2}}, "⁹¹Zr": {"I": "5/2", "γ/2π_MHz/T": -3.975, "Q_barn": -0.176, "natural_abundance_percent": 11.22, "tests_on_radicals": {"with pure d spin": {"all_electron_a_in_HSE06_MHz": 241, "VASP's_error_percent": {"HSE06": 16, "r²SCAN": 58}}, "with s-like spin": {"all_electron_a_in_HSE06_MHz": -255, "VASP's_error_percent": {"HSE06": -12, "r²SCAN": -9, "PBEsol": -10}}, "VASP's_error_in_b_in_HSE06_percent": 0}}}, "about_the_shells": "No symmetry was imposed on the runs. The approximate point group has those of the crystal's operations that keep the nearby atoms within 0.07 Å (0.2 Å in a flexible network, if its bonds match), and the main spins and their couplings within 15%, in HSE06 or on a mesh if one was run. Spins and tensors are averaged over it, since the supercell and its k-point often have less symmetry than the defect. Where they split like nuclei by more than that, the group found is too low. A shell is the nuclei of one element that lie about as far from the defect's middle and whose principal values match within about 5% of the largest, by symmetry or by chance. Its values are their mean, and its place, neighbours and axis are those of one of them. Only the defect's own atoms, those with the most spin and the most strongly coupled are given, and none that lies nearly as close to the defect's image in the next cell. The values are for one frozen structure, whose spin can be gathered on fewer atoms than ESR finds. A real centre that hops or tunnels between like distortions shows their average, and one on another of the host's sites may differ.", "approximate_point_group": "C1", "shells": [{"nucleus": "⁴⁵Sc", "count": 1, "role": "the defect's own", "place_Å": "1.54 -1.39 -0.25", "from_the_nearest_atom_with_the_most_spin_Å": 2.15, "neighbours": "7 O at 2.06 to 2.27 Å", "spin_on_each_atom": {"HSE06": -0.01, "DD-PBE0": -0.011, "r²SCAN": -0.013, "PBEsol": -0.011}, "spin_in_its_sphere_in_HSE06": {"s": -0.001, "p": -0.002, "d": -0.011}, "isotropic_a_MHz": {"HSE06": -14.0, "DD-PBE0": -13.4, "r²SCAN": -16.5, "PBEsol": -10.2}, "core's_part_of_a_in_HSE06_MHz": 1.58, "axial_b_MHz": {"HSE06": 0.36, "DD-PBE0": 0.37, "r²SCAN": 0.35, "PBEsol": 0.26}, "principal_values_in_HSE06_MHz": [-14.5, -14.2, -13.2], "axis_of_b_in_HSE06": "0.75 -0.29 0.60", "quadrupole_coupling_eQVzz/h_MHz": {"HSE06": -4.23, "DD-PBE0": -4.35, "r²SCAN": -4.79, "PBEsol": -5.55}, "η_in_HSE06": 0.41}, {"nucleus": "⁴⁵Sc", "count": 1, "role": "the defect's own", "place_Å": "-1.54 1.39 0.25", "from_the_nearest_atom_with_the_most_spin_Å": 2.19, "neighbours": "7 O at 2.06 to 2.35 Å", "spin_on_each_atom": {"HSE06": -0.008, "DD-PBE0": -0.009, "r²SCAN": -0.011, "PBEsol": -0.009}, "spin_in_its_sphere_in_HSE06": {"s": -0.001, "p": -0.002, "d": -0.009}, "isotropic_a_MHz": {"HSE06": -13.2, "DD-PBE0": -12.7, "r²SCAN": -15.5, "PBEsol": -10.0}, "core's_part_of_a_in_HSE06_MHz": 1.29, "axial_b_MHz": {"HSE06": -0.23, "DD-PBE0": -0.25, "r²SCAN": -0.24, "PBEsol": -0.25}, "principal_values_in_HSE06_MHz": [-13.7, -13.2, -12.8], "axis_of_b_in_HSE06": "0.87 0.49 -0.09", "quadrupole_coupling_eQVzz/h_MHz": {"HSE06": -12.2, "DD-PBE0": -12.1, "r²SCAN": -11.6, "PBEsol": -10.4}, "η_in_HSE06": 0.08}, {"nucleus": "¹⁷O", "count": 1, "role": "the one with the most spin in HSE06", "place_Å": "-0.22 -0.18 -0.54", "neighbours": "2 Sc at 2.15 to 2.19 Å and 1 Zr at 2.24 Å", "spin_on_each_atom": {"HSE06": 0.876, "DD-PBE0": 0.854, "r²SCAN": 0.786, "PBEsol": 0.601}, "spin_in_its_sphere_in_HSE06": {"s": 0.012, "p": 0.688}, "isotropic_a_MHz": {"HSE06": -42.8, "DD-PBE0": -39.5, "r²SCAN": -88.3, "PBEsol": -20.1}, "core's_part_of_a_in_HSE06_MHz": 108, "axial_b_MHz": {"HSE06": -127, "DD-PBE0": -124, "r²SCAN": -115, "PBEsol": -86.1}, "principal_values_in_HSE06_MHz": [-297, 84.5, 83.8], "axis_of_b_in_HSE06": "0.52 0.67 -0.52", "quadrupole_coupling_eQVzz/h_MHz": {"HSE06": -15.4, "DD-PBE0": -15.0, "r²SCAN": -13.8, "PBEsol": -9.8}, "η_in_HSE06": 0.05}, {"nucleus": "¹⁷O", "count": 1, "place_Å": "0.14 0.61 -3.11", "from_the_nearest_atom_with_the_most_spin_Å": 2.72, "neighbours": "3 Zr at 2.05 to 2.20 Å", "spin_on_each_atom": {"HSE06": 0.045, "DD-PBE0": 0.05, "r²SCAN": 0.061, "PBEsol": 0.076}, "spin_in_its_sphere_in_HSE06": {"s": 0.002, "p": 0.042}, "isotropic_a_MHz": {"HSE06": -10.1, "DD-PBE0": -9.7, "r²SCAN": -13.0, "PBEsol": -6.95}, "core's_part_of_a_in_HSE06_MHz": 6.77, "axial_b_MHz": {"HSE06": -8.14, "DD-PBE0": -8.83, "r²SCAN": -10.5, "PBEsol": -11.9}, "principal_values_in_HSE06_MHz": [-26.4, -2.14, -1.75], "axis_of_b_in_HSE06": "-0.15 0.06 0.99", "quadrupole_coupling_eQVzz/h_MHz": {"HSE06": -1.31, "DD-PBE0": -1.36, "r²SCAN": -1.46, "PBEsol": -1.5}, "η_in_HSE06": 0.86}, {"nucleus": "¹⁷O", "count": 1, "place_Å": "0.22 -2.79 0.51", "from_the_nearest_atom_with_the_most_spin_Å": 2.84, "neighbours": "2 Zr at 2.04 to 2.13 Å and 1 Sc at 2.06 Å", "spin_on_each_atom": {"HSE06": 0.032, "DD-PBE0": 0.037, "r²SCAN": 0.05, "PBEsol": 0.07}, "spin_in_its_sphere_in_HSE06": {"s": 0.001, "p": 0.029}, "isotropic_a_MHz": {"HSE06": -6.41, "DD-PBE0": -6.26, "r²SCAN": -9.31, "PBEsol": -4.78}, "core's_part_of_a_in_HSE06_MHz": 4.7, "axial_b_MHz": {"HSE06": -5.72, "DD-PBE0": -6.39, "r²SCAN": -8.32, "PBEsol": -10.8}, "principal_values_in_HSE06_MHz": [-17.8, -0.84, -0.55], "axis_of_b_in_HSE06": "-0.40 0.91 -0.07", "quadrupole_coupling_eQVzz/h_MHz": {"HSE06": -0.87, "DD-PBE0": -0.93, "r²SCAN": -1.11, "PBEsol": -1.32}, "η_in_HSE06": 0.62}, {"nucleus": "¹⁷O", "count": 1, "place_Å": "0.26 2.38 0.47", "from_the_nearest_atom_with_the_most_spin_Å": 2.79, "neighbours": "2 Zr at 2.02 to 2.13 Å and 1 Sc at 2.06 Å", "spin_on_each_atom": {"HSE06": 0.023, "DD-PBE0": 0.027, "r²SCAN": 0.038, "PBEsol": 0.056}, "spin_in_its_sphere_in_HSE06": {"s": 0.001, "p": 0.021}, "isotropic_a_MHz": {"HSE06": -4.79, "DD-PBE0": -4.78, "r²SCAN": -7.19, "PBEsol": -4.49}, "core's_part_of_a_in_HSE06_MHz": 3.47, "axial_b_MHz": {"HSE06": -4.31, "DD-PBE0": -4.85, "r²SCAN": -6.46, "PBEsol": -8.65}, "principal_values_in_HSE06_MHz": [-13.4, -0.55, -0.4], "axis_of_b_in_HSE06": "-0.11 0.83 0.55", "quadrupole_coupling_eQVzz/h_MHz": {"HSE06": 0.55, "DD-PBE0": 0.58, "r²SCAN": 0.71, "PBEsol": 0.85}, "η_in_HSE06": 0.22}, {"nucleus": "⁹¹Zr", "count": 1, "place_Å": "-1.06 -0.93 -2.48", "from_the_nearest_atom_with_the_most_spin_Å": 2.24, "neighbours": "7 O at 2.05 to 2.24 Å", "spin_on_each_atom": {"HSE06": -0.013, "DD-PBE0": -0.013, "r²SCAN": -0.014, "PBEsol": -0.012}, "spin_in_its_sphere_in_HSE06": {"s": -0.002, "p": -0.001, "d": -0.01}, "isotropic_a_MHz": {"HSE06": 9.59, "DD-PBE0": 9.02, "r²SCAN": 9.34, "PBEsol": 7.62}, "axial_b_MHz": {"HSE06": 0.54, "DD-PBE0": 0.5, "r²SCAN": 0.52, "PBEsol": 0.34}, "principal_values_in_HSE06_MHz": [10.7, 9.38, 8.74], "axis_of_b_in_HSE06": "0.40 0.53 0.75", "quadrupole_coupling_eQVzz/h_MHz": {"HSE06": -32.7, "DD-PBE0": -32.5, "r²SCAN": -31.8, "PBEsol": -31.2}, "η_in_HSE06": 0.42}, {"nucleus": "¹⁷O", "count": 1, "place_Å": "-0.71 0.59 2.07", "from_the_nearest_atom_with_the_most_spin_Å": 2.76, "neighbours": "2 Zr at 2.02 to 2.05 Å and 1 Sc at 2.15 Å", "spin_on_each_atom": {"HSE06": 0.019, "DD-PBE0": 0.022, "r²SCAN": 0.033, "PBEsol": 0.05}, "spin_in_its_sphere_in_HSE06": {"s": 0.001, "p": 0.018}, "isotropic_a_MHz": {"HSE06": -2.84, "DD-PBE0": -2.82, "r²SCAN": -4.92, "PBEsol": -2.64}, "core's_part_of_a_in_HSE06_MHz": 2.91, "axial_b_MHz": {"HSE06": -3.68, "DD-PBE0": -4.15, "r²SCAN": -5.67, "PBEsol": -7.9}, "principal_values_in_HSE06_MHz": [-10.2, 0.95, 0.71], "axis_of_b_in_HSE06": "-0.23 0.57 0.79", "quadrupole_coupling_eQVzz/h_MHz": {"HSE06": 0.7, "DD-PBE0": 0.72, "r²SCAN": 0.85, "PBEsol": 0.96}, "η_in_HSE06": 0.4}], "agreement_between_methods": {"about": "Each is against HSE06. The overlap is 1 − Σ|s − s′|/Σ(|s| + |s′|) over all atoms, and is 1 where their spins are the same. The counts and the mean are over the shells above that have a principal value of 5 MHz or more in HSE06, and the mean is of the changes' sizes, in the principal value whose axis lies nearest to that of HSE06's largest. DD-PBE0 has nearly HSE06's share of exact exchange in this host, so their agreement is little test.", "DD-PBE0": {"overlap_of_the_atoms'_spins": 0.98, "shells_with_the_same_sign_of_a": "8 of 8", "same_strongest_shell": true, "mean_change_in_the_largest_principal_value_percent": 5}, "r²SCAN": {"overlap_of_the_atoms'_spins": 0.91, "shells_with_the_same_sign_of_a": "8 of 8", "same_strongest_shell": true, "mean_change_in_the_largest_principal_value_percent": 29}, "PBEsol": {"overlap_of_the_atoms'_spins": 0.73, "shells_with_the_same_sign_of_a": "8 of 8", "same_strongest_shell": true, "mean_change_in_the_largest_principal_value_percent": 39}}, "host_crystal": {"space_group": "P2_1/c", "primitive_cell_Å": ["5.1534 0.0000 -0.0098", "0.0000 5.2249 0.0000", "-0.8617 0.0000 5.2606"], "supercell_matrix": [[-1, -2, -1], [1, -2, 1], [-2, 1, 1]], "nearest_image_Å": 12.5}, "run_times": ["a rough start in PBEsol or PBEsol+U, an HSE06 relaxation, and the couplings in HSE06 and then in the three other methods, in VASP (144 atoms): 10,359 s on 16 vCPUs (AMD EPYC)."]}